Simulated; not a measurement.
{"formula": "Cs2Zn3GeP4", "space_group": "C222", "property": "refractive index and optical absorption", "method": {"name": "r²SCAN+rVV10 by independent particles, moved to HSE06's gap, without excitons, local fields, phonons or spin–orbit coupling", "program": "dft", "known_error": "In our tests on 54 crystals with direct gaps over 1.2 eV, it missed the refractive index measured below the gap by 3% on average, while Abbe numbers were about a quarter too high, and absorption near the edge was often only half the measured."}, "caution": "Some of these results are doubtful; see the notes after them.", "structure": {"cell": {"a": 5.67, "b": 14.804, "c": 5.663}, "sites": [["Cs", "4k", 0.25, 0.25, 0.2442], ["Zn", "2a", 0, 0, 0], ["Zn", "2b", 0, 0.5, 0], ["Zn", "2c", 0.5, 0, 0.5], ["Ge", "2d", 0, 0, 0.5], ["P", "8l", 0.2399, 0.0953, 0.7394]], "relaxed_in": "r²SCAN+rVV10", "starting_structure": "a calculated one, made by putting other elements into a structure from the Materials Project or the Crystallography Open Database and relaxing it with the learned potential PET-OMat"}, "values": {"refractive_index_at_long_wavelengths": 2.82, "electronic_permittivity": 7.93, "refractive_index_at_589_nm": 3.11, "refractive_index_at_589_nm_by_polarisation": {"along a": 3.26, "along b": 2.76, "along c": 3.27}, "birefringence_at_long_wavelengths": 0.298, "birefringence_at_589_nm": 0.512, "abbe_number": null, "onset_of_direct_absorption_at_1_per_μm_eV": 1.7, "onset_above_band_gap_eV": 0.97, "onset_of_direct_absorption_at_10_per_μm_eV": 2.98, "direct_absorption_at_589_nm_per_μm": 3.1, "efficiency_of_an_ideal_solar_cell_0.5_μm_thick_by_direct_absorption_percent": 13.6}, "ground_state": {"method": "r²SCAN+rVV10", "program": "dft", "energy_above_hull_meV_per_atom": 9, "magnetic_order": "none"}, "notes_on_the_results": {"notes": ["Every transition is moved up by 0.51 eV, which makes the least direct gap 0.73 eV, as in HSE06. That is also its band gap.", "The transition across r²SCAN+rVV10's least direct gap, at Γ, is weak: its Kane energy 2|p|²/m is 0.06 eV, as a mean over polarisations (0.09 along a, 0.00 along b and 0.10 along c). That is summed over the 2 transitions within about 0.03 eV of the lowest. The first transition at that point whose mean Kane energy is 1 eV or more lies 2.19 eV higher.", "Direct absorption that is under 1 per μm, but can still matter in a thick piece, begins at the least direct gap of 0.73 eV.", "Some polarisation reaches 1 per μm at 1.65 eV, and at 2.05 eV all of them do, a spread of 0.40 eV. By axis, it is first reached at 1.65 eV along a, 2.05 eV along b and 1.67 eV along c.", "Up to 8 eV, the mean ε₂, smoothed by 0.1 eV, has a peak of 15 at 5.0 eV.", "Light of 589 nm lies above the direct gap, so the index there is the real part of a complex one, which we haven't tested and which can change fast with the wavelength. The mean index rises by 0.1342 from 656 to 486 nm, for an Abbe number of 15.7, which doesn't count, since the crystal absorbs at or near those wavelengths.", "Sunlight (AM1.5G) offers 59.1 mA/cm² above the band gap of 0.73 eV, of which a film 500 nm thick on a mirror, with no reflection at its front, absorbs 33.8. With only the radiative loss of a perfect absorber with that gap, a film's efficiency would be 13.6%. That is as uncertain as the absorption near the edge.", "The shift exceeds the gap that it corrects, so the strength of the absorption near the edge is uncertain.", "The onsets share the error of HSE06's gap. In our tests on 27 semiconductors to which it gave under 1 eV, HSE06 missed the measured gap by 0.2 eV on average.", "The remaining notes are on the crystal's structure and ground state.", "In r²SCAN+rVV10, a gap as narrow as this crystal's is often half the real one, or less."]}, "run_times": {"this_property": ["HSE06 single point with band energies, 2 runs (10 atoms, 75 k-points): 12 s (bands at 2 k-points) and 38 s (bands at 5 k-points) on 16 vCPUs.", "r²SCAN+rVV10 single point with independent-particle optics (10 atoms, 144 k-points, 72-point k-mesh for the optics, 89 bands, k·p interpolation between the k-points): 1.7 min on 4 vCPUs (Intel Xeon).", "r²SCAN+rVV10 single point with independent-particle optics (10 atoms, 144 k-points, 1 k-point for the optics, 13 empty bands): 73 s on 4 vCPUs (Intel Xeon).", "Together these used 25 vCPU-minutes."]}}